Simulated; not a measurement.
{"material": "amorphous Hf₀.₉P₀.₁O₂.₀₅ on GaN", "family": "amorphous insulators on GaN and silicon carbide", "design": {"channel": "GaN", "host": "Hf", "guest": "P", "share": 0.1, "nitrogen": 0}, "what": "one cell of amorphous Hf₀.₉P₀.₁O₂.₀₅", "formula": "Hf32O74P4", "method": "Quenched from the melt with the learned potential PET-MAD, which also gave the vibrations, and relaxed with its cell in r²SCAN (our DFT code). The gap with vibrations is from one snapshot, so its difference from the gap at rest is noisy. A gap is at Γ. It passes over one filled level for every 20 anions, and up to as many empty ones that are spread over fewer than ten atoms. The optical permittivity is from r²SCAN in VASP.", "check_against_measurements": {"summary": "Barriers for holes were compared with 18 photoemission values from three groups, mostly of simple oxides on GaN. A change of insulator within one group's values was 0.63 eV off, against 1.03 eV for predicting no change, but among the metal oxides alone it was hardly better than predicting no change. Barriers for electrons failed the same check (1.6 eV off, no better than no change), and oxynitrides, the interface's own dipole and the other properties are unchecked.", "properties": {"barrier for holes": {"bar": "missed, with an error in a change of 0.63 eV, where 0.5 was allowed and predicting no change gives 1.03", "least_change_taken_as_resolved": "0.65 eV"}}, "failed": {"barrier for electrons": "an error in a change of 1.63 eV, against a bar of 0.50 and 1.60 for predicting no change"}}, "known_limit": "Against 12 measured cases on GaN and SiC, ten of this method's conduction edges were within about 0.8 eV, as often high as low. MgO's was about 3 eV too low, and that of an oxide of Al and Ti 1.5 eV too high. So a change in the barrier for electrons between insulators was no better than predicting none.", "caveats": ["By our own rule, a cell is partly crystallised if its cations' strongest Bragg peak is over half a perfect crystal's. Glassy ones have 0.15 to 0.4 of it, and some lie between.", "The hybrid's gaps of these glasses can miss those of real films by about 2 eV either way. Silica's is 9.9 eV against a measured 8.9 (Afanas'ev and Stesmans, 2000), and MgO's barriers on GaN are 2.3 eV for holes and 0.1 for electrons, against a measured 1.2 and 2.8 (Supardan and colleagues, 2019)."], "quench_ps": 13.8, "partly_crystallised": false, "density_g_cm3": 7.996, "optical_permittivity_zz": 3.788, "gap_ev": {"r2scan": 4.644, "hse06": 5.748, "dielectric_dependent_pbe0": 6.654, "dielectric_dependent_pbe0_with_vibrations": 6.31}, "cations": {"Hf": {"anions_around": 6.312, "median_bond_angstrom": 2.102}, "P": {"anions_around": 4.0, "median_bond_angstrom": 1.53}}, "largest_force_left_ev_angstrom": 0.026, "structure_from_learned_potential": {"lattice_angstrom": [[11.39, 0.0, 0.0], [0.0, 11.39, 0.0], [0.0, 0.0, 11.39]], "sites_fractional": [["Hf", 0.4152, 0.626, 0.1091], ["O", 0.4972, 0.754, 0.9953], ["O", 0.3581, 0.9968, 0.311], ["Hf", 0.6769, 0.5475, 0.2967], ["O", 0.2438, 0.2639, 0.0856], ["O", 0.9269, 0.9971, 0.566], ["O", 0.4057, 0.284, 0.8834], ["P", 0.9751, 0.6658, 0.6852], ["O", 0.6002, 0.6121, 0.6685], ["O", 0.9846, 0.0904, 0.3753], ["O", 0.1527, 0.6244, 0.4188], ["O", 0.7408, 0.2376, 0.2845], ["O", 0.2992, 0.0602, 0.0374], ["O", 0.2406, 0.8642, 0.882], ["O", 0.6556, 0.6493, 0.4493], ["Hf", 0.1714, 0.6638, 0.2531], ["O", 0.0302, 0.5548, 0.7372], ["O", 0.9654, 0.2808, 0.6306], ["Hf", 0.0528, 0.1148, 0.6445], ["Hf", 0.7809, 0.4709, 0.9018], ["O", 0.7227, 0.8296, 0.5561], ["Hf", 0.243, 0.2078, 0.9126], ["Hf", 0.6358, 0.8284, 0.1292], ["O", 0.1945, 0.4111, 0.6523], ["P", 0.9078, 0.9971, 0.4287], ["O", 0.6911, 0.9243, 0.9917], ["O", 0.212, 0.1563, 0.2732], ["O", 0.4645, 0.4519, 0.1592], ["O", 0.5797, 0.8374, 0.3135], ["Hf", 0.0596, 0.3815, 0.7706], ["Hf", 0.3794, 0.1346, 0.1928], ["O", 0.2351, 0.4153, 0.2574], ["O", 0.2163, 0.8314, 0.3701], ["O", 0.0884, 0.9764, 0.7585], ["Hf", 0.8066, 0.2715, 0.6982], ["Hf", 0.8181, 0.2854, 0.1412], ["O", 0.0803, 0.1346, 0.9673], ["P", 0.3036, 0.4793, 0.6195], ["O", 0.5963, 0.6507, 0.1749], ["O", 0.736, 0.909, 0.7729], ["O", 0.926, 0.93, 0.9647], ["Hf", 0.5356, 0.6334, 0.8403], ["Hf", 0.5514, 0.7727, 0.5958], ["O", 0.6005, 0.4307, 0.8488], ["O", 0.8658, 0.1055, 0.7532], ["Hf", 0.676, 0.294, 0.4346], ["Hf", 0.7484, 0.8107, 0.3815], ["Hf", 0.3894, 0.415, 0.3265], ["P", 0.2165, 0.936, 0.77], ["O", 0.697, 0.3783, 0.0347], ["Hf", 0.0882, 0.152, 0.1435], ["O", 0.8162, 0.753, 0.0688], ["O", 0.3667, 0.6368, 0.2904], ["Hf", 0.3722, 0.9014, 0.0023], ["Hf", 0.1764, 0.01, 0.3601], ["Hf", 0.6009, 0.0776, 0.9791], ["O", 0.1638, 0.068, 0.5247], ["Hf", 0.1519, 0.4258, 0.1063], ["O", 0.5134, 0.2037, 0.0764], ["O", 0.5594, 0.9648, 0.608], ["O", 0.8782, 0.6352, 0.596], ["O", 0.5102, 0.9736, 0.1161], ["O", 0.3349, 0.7999, 0.1488], ["O", 0.0013, 0.311, 0.1408], ["O", 0.0514, 0.5362, 0.2089], ["O", 0.2854, 0.6117, 0.6299], ["O", 0.7816, 0.4293, 0.4466], ["O", 0.4807, 0.9858, 0.8853], ["O", 0.2397, 0.5846, 0.0938], ["O", 0.9146, 0.1021, 0.1242], ["O", 0.4342, 0.2484, 0.3111], ["O", 0.4075, 0.7758, 0.4939], ["Hf", 0.516, 0.3736, 0.0072], ["O", 0.2623, 0.8761, 0.6601], ["O", 0.8043, 0.4646, 0.2046], ["O", 0.9119, 0.532, 0.9927], ["O", 0.8105, 0.4541, 0.7262], ["O", 0.7708, 0.9027, 0.2207], ["O", 0.0889, 0.978, 0.2006], ["O", 0.0649, 0.743, 0.6234], ["O", 0.2901, 0.0534, 0.7838], ["O", 0.7558, 0.1664, 0.9972], ["O", 0.5709, 0.4262, 0.3743], ["O", 0.0274, 0.7533, 0.1764], ["O", 0.6425, 0.3647, 0.6153], ["O", 0.1525, 0.379, 0.9193], ["O", 0.3482, 0.4428, 0.4988], ["O", 0.8133, 0.6707, 0.2958], ["Hf", 0.7328, 0.5345, 0.5819], ["Hf", 0.7437, 0.9957, 0.6258], ["O", 0.8971, 0.3095, 0.8642], ["O", 0.9357, 0.8739, 0.3794], ["O", 0.1367, 0.2167, 0.7626], ["O", 0.4389, 0.5356, 0.9546], ["Hf", 0.4659, 0.0551, 0.7208], ["O", 0.4313, 0.1997, 0.6362], ["Hf", 0.2166, 0.7374, 0.532], ["Hf", 0.4024, 0.823, 0.3217], ["Hf", 0.9058, 0.6108, 0.1499], ["Hf", 0.9323, 0.9029, 0.1451], ["O", 0.7723, 0.0036, 0.4245], ["O", 0.4027, 0.4596, 0.7101], ["O", 0.5991, 0.1599, 0.7971], ["O", 0.7063, 0.6443, 0.8873], ["Hf", 0.9095, 0.105, 0.9305], ["O", 0.482, 0.7745, 0.7533], ["O", 0.7326, 0.1726, 0.5661], ["Hf", 0.8043, 0.8082, 0.8935], ["Hf", 0.5092, 0.3215, 0.7291], ["O", 0.9239, 0.7354, 0.788]]}, "structure_after_r2scan": {"lattice_angstrom": [[11.087, -0.067, -0.259], [-0.067, 11.37, -0.005], [-0.259, -0.005, 11.571]], "sites_fractional": [["Hf", 0.4231, 0.62, 0.1126], ["O", 0.4859, 0.7668, 0.0282], ["O", 0.3835, 0.9954, 0.3286], ["Hf", 0.6971, 0.5374, 0.2965], ["O", 0.2391, 0.2766, 0.069], ["O", 0.9194, 0.0016, 0.5802], ["O", 0.4009, 0.2977, 0.8824], ["P", 0.9801, 0.6798, 0.685], ["O", 0.6018, 0.6076, 0.6501], ["O", 0.9984, 0.0909, 0.4078], ["O", 0.161, 0.6316, 0.413], ["O", 0.7316, 0.2393, 0.2782], ["O", 0.2866, 0.0519, 0.0857], ["O", 0.2151, 0.8794, 0.9019], ["O", 0.6883, 0.642, 0.4395], ["Hf", 0.1797, 0.6729, 0.2448], ["O", 0.0436, 0.5728, 0.7379], ["O", 0.9488, 0.2701, 0.6162], ["Hf", 0.0644, 0.1201, 0.6218], ["Hf", 0.7873, 0.4617, 0.8957], ["O", 0.7108, 0.8348, 0.5429], ["Hf", 0.2279, 0.2387, 0.8979], ["Hf", 0.6439, 0.8171, 0.1237], ["O", 0.187, 0.4185, 0.643], ["P", 0.9111, 0.995, 0.4437], ["O", 0.6826, 0.9187, 0.9833], ["O", 0.237, 0.1628, 0.2747], ["O", 0.4669, 0.4425, 0.1595], ["O", 0.589, 0.8265, 0.3004], ["Hf", 0.0389, 0.3936, 0.748], ["Hf", 0.4085, 0.1267, 0.209], ["O", 0.238, 0.4092, 0.2463], ["O", 0.2229, 0.8404, 0.3745], ["O", 0.081, 0.9862, 0.7463], ["Hf", 0.7923, 0.2637, 0.6863], ["Hf", 0.8228, 0.282, 0.1444], ["O", 0.0825, 0.1367, 0.9559], ["P", 0.3014, 0.4843, 0.6156], ["O", 0.6116, 0.6367, 0.1698], ["O", 0.7008, 0.8746, 0.7515], ["O", 0.916, 0.9333, 0.9517], ["Hf", 0.5309, 0.5953, 0.8143], ["Hf", 0.5553, 0.7808, 0.6208], ["O", 0.6061, 0.4153, 0.8425], ["O", 0.8209, 0.0969, 0.7569], ["Hf", 0.6473, 0.2826, 0.4189], ["Hf", 0.761, 0.8045, 0.3799], ["Hf", 0.3898, 0.4266, 0.3286], ["P", 0.2074, 0.9544, 0.7922], ["O", 0.7058, 0.3795, 0.0332], ["Hf", 0.1128, 0.1484, 0.1321], ["O", 0.8117, 0.7497, 0.0569], ["O", 0.3792, 0.623, 0.2936], ["Hf", 0.3592, 0.9035, 0.0253], ["Hf", 0.1945, 0.0194, 0.364], ["Hf", 0.5919, 0.0728, 0.9798], ["O", 0.1944, 0.0665, 0.5304], ["Hf", 0.1433, 0.4303, 0.0963], ["O", 0.5117, 0.2041, 0.0776], ["O", 0.5397, 0.9686, 0.6135], ["O", 0.8812, 0.6414, 0.595], ["O", 0.513, 0.9825, 0.124], ["O", 0.3205, 0.7955, 0.1703], ["O", 0.0096, 0.3052, 0.1378], ["O", 0.0584, 0.5423, 0.2069], ["O", 0.2877, 0.6168, 0.626], ["O", 0.7772, 0.4139, 0.446], ["O", 0.4576, 0.9778, 0.8965], ["O", 0.242, 0.5871, 0.09], ["O", 0.9271, 0.0996, 0.1125], ["O", 0.473, 0.2491, 0.3333], ["O", 0.4132, 0.7758, 0.5022], ["Hf", 0.5201, 0.3714, 0.0102], ["O", 0.2877, 0.9062, 0.6974], ["O", 0.8231, 0.4585, 0.2039], ["O", 0.9231, 0.5227, 0.9921], ["O", 0.8333, 0.4479, 0.7184], ["O", 0.7874, 0.8997, 0.2181], ["O", 0.0887, 0.9865, 0.2161], ["O", 0.0713, 0.7583, 0.6242], ["O", 0.2724, 0.0756, 0.82], ["O", 0.7507, 0.1644, 0.0019], ["O", 0.5702, 0.4446, 0.379], ["O", 0.0338, 0.7603, 0.1656], ["O", 0.6339, 0.3592, 0.6172], ["O", 0.1328, 0.3944, 0.9022], ["O", 0.3467, 0.4437, 0.5001], ["O", 0.828, 0.6715, 0.2854], ["Hf", 0.7372, 0.5268, 0.5713], ["Hf", 0.728, 0.9961, 0.6217], ["O", 0.8883, 0.2975, 0.8556], ["O", 0.9454, 0.8713, 0.4055], ["O", 0.1257, 0.2314, 0.7454], ["O", 0.4527, 0.5367, 0.9586], ["Hf", 0.4357, 0.0412, 0.7274], ["O", 0.3998, 0.1895, 0.6474], ["Hf", 0.2162, 0.743, 0.5263], ["Hf", 0.4139, 0.8196, 0.3326], ["Hf", 0.9094, 0.6132, 0.1425], ["Hf", 0.936, 0.9105, 0.1308], ["O", 0.7748, 0.0041, 0.419], ["O", 0.4046, 0.4627, 0.7111], ["O", 0.5755, 0.1515, 0.8053], ["O", 0.7061, 0.6295, 0.8746], ["Hf", 0.9028, 0.1131, 0.9237], ["O", 0.4808, 0.7517, 0.7692], ["O", 0.7039, 0.1649, 0.5564], ["Hf", 0.793, 0.8055, 0.8829], ["Hf", 0.5005, 0.3057, 0.7283], ["O", 0.9257, 0.7481, 0.7834]]}, "run_times": ["r²SCAN and HSE06 on the channel's crystal in our DFT code (4 atoms): 11 s on 16 vCPUs (Intel Xeon).", "melt, quench and vibrations of the glass with PET-MAD, 6 runs (110 atoms): 2,249 to 2,726 s each on 4 vCPUs (AMD EPYC).", "r²SCAN relaxation of the glass in our DFT code, 6 runs (110 atoms): 255 to 842 s each on 16 vCPUs (AMD EPYC).", "levels of the glass in our DFT code, once with HSE06 and twice with dielectric-dependent PBE0, 6 runs (110 atoms): 584 to 987 s each on 16 vCPUs (AMD EPYC, Intel Xeon).", "melt and quench of the insulator on the channel with PET-MAD, 10 runs (287 atoms): 633 to 1,623 s each on 16 vCPUs (AMD EPYC, Intel Xeon).", "r²SCAN relaxation of the stack in our DFT code, 10 runs (377 atoms): 579 to 1,246 s each on 16 vCPUs (AMD EPYC)."]}